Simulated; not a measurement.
{"formula": "Y6RuGa2", "space_group": "P-62m", "property": "orbital make-up of the electronic states", "method": {"name": "r²SCAN, with Löwdin's projections of the states", "program": "our DFT code", "known_error": "In our tests on 61 crystals, our DFT code and VASP agreed within 0.05 eV on a centre and 1 point on a share nine times in ten, but another choice of orbitals often changes a share by 10 to 60% of itself, and typically moves a centre by 0.1 eV, or by 0.3 for an early metal's d and 0.7 for a metal's p."}, "notes": ["Our DFT code projects the states on free atoms' orbitals, made orthogonal by Löwdin's method, and our own script averages over energy, so counts and shares are approximate.", "A shell's centre is the mean energy of the middle 80% of its filled states, over all its element's atoms, and its marks are the means around their 10% and 90% points. Its count includes its share of the bonds, so a formally empty shell has one too.", "Energies are from the Fermi level, and states are counted down to −12 eV, or −17 for Y 4d, Ga 4s and Ga 4p. A shell may have gaps between its marks, so its centre is a mean and needn't be a level. Weight in a distant band can pull a mark far out, and the centre too.", "Densities of states are of both spins, and are converged to about 5%, except beside narrow peaks and in dips. Those at the Fermi level are averaged over about 0.1 eV, so beside a steep edge they take in its tail.", "The rest of the states lies in shells that aren't named, such as most elements' outer s, or in no orbital, as between the atoms. Most metals' empty p shells aren't projected on, so their neighbours' counts and shares take in part of that weight.", "The d shell of Y is wide enough to take in part of the neighbours' states, so its weight in the filled states and at the Fermi level can be too high."], "structure": {"cell": {"a": 7.819, "c": 4.365}, "sites": [["Y", "3f", 0.4127, 0, 0], ["Y", "3g", 0.7512, 0, 0.5], ["Ru", "1a", 0, 0, 0], ["Ga", "2d", "1/3", "2/3", 0.5]], "relaxed_in": "r²SCAN", "starting_structure": "a calculated one from the Alexandria database"}, "values": {"filled_shells": {"Y 4d": {"electrons_per_atom": 2.0, "centre_eV": -1.41, "lower_mark_eV": -3.8, "upper_mark_eV": -0.1}, "Ru 4d": {"electrons_per_atom": 7.5, "centre_eV": -1.91, "lower_mark_eV": -2.5, "upper_mark_eV": -1.2}, "Ga 4s": {"electrons_per_atom": 1.2, "centre_eV": -6.08, "lower_mark_eV": -6.7, "upper_mark_eV": -4.3}, "Ga 4p": {"electrons_per_atom": 2.6, "centre_eV": -1.38, "lower_mark_eV": -2.9, "upper_mark_eV": -0.3}}, "states_at_the_fermi_level_per_eV_per_atom": 1.03, "mean_states_per_eV_per_atom_in_ranges_from_the_fermi_level": {"−1.5 to 0 eV": 0.86, "−0.3 to 0 eV": 1.37, "0 to 0.3 eV": 0.52, "0 to 1.5 eV": 1.0}, "shares_at_the_fermi_level_percent": {"Y 4d": 66, "Ga 4p": 15, "Ru 4d": 4, "the rest": 15}, "states_at_the_fermi_level_per_eV_per_atom_of_its_element": {"Y 4d": 1.02, "Ru 4d": 0.37, "Ga 4s": 0.021, "Ga 4p": 0.69}}, "ground_state": {"method": "r²SCAN", "program": "our DFT code", "energy_above_hull_meV_per_atom": 51, "magnetic_order": "none"}, "notes_on_the_results": {"notes": ["Within 1.5 eV of the Fermi level the density of states, per eV and atom and averaged over about 0.1 eV, is highest (1.46) at −0.10 eV. It stays above half of that from −0.33 to +0.08 eV. Within 1.5 eV of the Fermi level it is lowest (0.33) at +0.25 eV."]}, "run_times": {"this_property": ["Our DFT code, r²SCAN single point with density of states (9 atoms, 288 k-points, 1,500-point k-mesh for the density of states): 25 s on 16 vCPUs (AMD EPYC)."]}}